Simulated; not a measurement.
{"formula": "BaLa2O4", "space_group": "Pnma", "property": "effective masses", "method": {"name": "r²SCAN without spin–orbit coupling or phonons, as the bare bands' conductivity masses, averaged over each edge's carriers at 300 K", "program": "The DFT code and BoltzTraP2 26.3.1"}, "notes": ["A carrier's mass is the harmonic mean over directions.", "The distance to the next band is the least at one k-point, among the states within 0.1 eV of the edge.", "Coordinates of k are in the reciprocal axes of the conventional cell.", "The remaining notes are on the crystal's structure and ground state.", "The gap in r²SCAN is typically 20 to 30% too narrow, by our tests."], "caution": "Some of these results are doubtful; see the notes after them.", "structure": {"cell": {"a": 10.715, "b": 3.703, "c": 12.652}, "sites": [["Ba", "4c", 0.2508, 0.25, 0.1456], ["La", "4c", 0.0733, 0.25, 0.8851], ["La", "4c", 0.0844, 0.25, 0.3886], ["O", "4c", 0.0685, 0.25, 0.5777], ["O", "4c", 0.2853, 0.25, 0.8219], ["O", "4c", 0.3726, 0.25, 0.5163], ["O", "4c", 0.4913, 0.25, 0.2837]], "relaxed_in": "r²SCAN", "starting_structure": "a calculated one from the Materials Project"}, "values": {"electron_mass_mₑ": 0.91, "electron_masses_by_direction_mₑ": {"along b": 0.67, "along c": 0.93, "along a": 1.3}, "electron_density_of_states_mass_mₑ": 0.92, "effective_density_of_conduction_states_at_300_K_per_cm3": 2.2e+19, "conduction_bottom_at": "Γ", "distance_to_the_next_conduction_band_eV": 0.25, "hole_mass_mₑ": 4.2, "hole_masses_by_direction_mₑ": {"along b": 2.2, "along c": 6.2, "along a": 9.3}, "hole_density_of_states_mass_mₑ": 7.4, "effective_density_of_valence_states_at_300_K_per_cm3": 5.1e+20, "valence_top_at": "zone-boundary point k = (0, 0.5, 0.5)", "distance_to_the_next_valence_band_eV": 0.0}, "ground_state": {"method": "r²SCAN", "program": "dft", "energy_above_hull_meV_per_atom": 0, "magnetic_order": "none"}, "notes_on_the_results": {"notes": ["Two bands meet at the valence top.", "The remaining notes are on the crystal's structure and ground state.", "Learned potentials relaxed some other structures of this formula and put them higher, and DFT didn't calculate them, so one may still be lower."], "on_the_method": {"known_error": "We have no test on bands as narrow as its holes', whose masses depend strongly on the functional, and whose real carriers often hop as small polarons, while in our tests the electrons' masses of 12 semiconductors were 8% off HSE06's."}}, "run_times": {"this_property": ["r²SCAN single point with band energies, 6 runs (28 atoms, 20 k-points): from 10 s (bands at 30 k-points) to 86 s (bands at 184 k-points) on 16 vCPUs, summing to 5.1 min.", "r²SCAN single point with band energies (28 atoms, 20 k-points, bands at 1 k-point): 17 s on 4 vCPUs (Intel Xeon 6975P-C).", "BoltzTraP2, band interpolation and Boltzmann transport (28 atoms, 18 bands, 511 irreducible k-points): 12 s on 4 vCPUs (AMD EPYC).", "Together these used 83 vCPU-minutes."]}}